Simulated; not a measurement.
{"material": "amorphous SiO₂/largely crystalline HfO₂ with an oxide layer of 75% Sc and 25% Sm", "family": "dipole layers between amorphous silica and largely crystalline hafnia", "design": {"dopant": "Sm", "codopant": "Sc", "share": 75}, "added_cations_1e14_per_cm2": {"Sc": 5.44, "Sm": 1.81}, "method": "Learned potentials made this structure. NEP89 quenched the two films, and PET-MAD relaxed them, and then, with every mass set to 25 u, melted the middle of the stack at 5000 K, held it at 3200 K for 4.5 ps, cooled it to 1400 K in 9 ps and then to 100 K, and relaxed it. r²SCAN in our DFT code at 500 eV (PAW, Γ point, dipole correction) then relaxed it for up to 12 steps, towards 0.12 eV/Å. Atoms tagged 0 stayed where the potentials put them, and those tagged 2 moved as one body. The undoped stacks' and crystalline oxides' values were calculated beforehand in our DFT code, with the same PAW files. A threshold shift is the vacuum step of a blank, which is the same stack with a layer of HfO₂, less this stack's. The learned potential is poor for open 4f shells, so it melted Y in place of Sm, and only the DFT relaxation tells the two apart. There Sm is trivalent, with its 4f electrons held in the core, so their levels are left out of the gap.", "check_against_measurements": "This method missed its check: for six elements, differences between mean shifts were 0.32 V off, where 0.25 was allowed and predicting no change gives 0.44. That supports a large change's direction, and not its size. The other quantities are unchecked. Measured with Sc alone, in other stacks: −0.05 V for a whole film of its oxide, with fixed charge taken out (Adachi et al., ECS Transactions 11(4), 157, 2007). No measured shift was compared for Sm.", "limits": "There is no silicon channel, gate metal or fixed charge, and the layer was put at the interface by hand. The potentials have no explicit long-range electrostatics. PET-MAD's energies favour large dipoles more than r²SCAN's do, so it probably exaggerates differences between layers. The slab's free faces can set its gap. The melt's height is fixed by an assumed volume for each oxide, which the added thickness mostly repeats.", "note": "This is one small glass. Its step scatters from glass to glass by 0.6 to 1.2 V, depending on the layer, so only the mean of many is a prediction. A state's shares are as our DFT code divides it among the atoms, and another division would give other shares.", "caution": "Some of these results are doubtful; see the notes after them.", "zero_of_the_shifts": "The blank only adds HfO₂ to HfO₂, which should shift nothing, yet its vacuum step lies 0.26 ± 0.05 V from that of the stack with no layer, for an unknown cause. So the zero of these shifts is unsure by about that much, and those from the blank were mostly more negative than the measured ones. This layer's mean shift is negative from the blank and positive from the stack with no layer, so the calculation doesn't show which way it moves a threshold.", "threshold_shift_of_all_cells_V": {"mean": -0.193, "standard_error": 0.064, "cells": 128, "mean_from_the_stack_with_no_layer": 0.072}, "r2SCAN": {"vacuum_step_hafnia_less_silica_eV": -1.595, "slab_gap_eV": 4.212, "highest_filled_state_shares": {"O": 0.95, "Si": 0.02, "Hf": 0.01, "Sc": 0.02, "Sm": 0.0}, "lowest_empty_state_shares": {"O": 0.44, "Si": 0.01, "Hf": 0.37, "Sc": 0.11, "Sm": 0.07}, "threshold_shift_V": 0.589, "largest_force_left_eV_per_angstrom": 0.106, "dopants": {"Sc": {"effective_coordination_number": 4.61, "oxygen_bond_angstrom": 2.059, "share_of_its_oxygens_on_Si": 0.43, "share_of_its_oxygens_on_Hf": 0.57}, "Sm": {"effective_coordination_number": 5.44, "oxygen_bond_angstrom": 2.3, "share_of_its_oxygens_on_Si": 0.09, "share_of_its_oxygens_on_Hf": 0.82}}, "Si_O_Si_bridges": 42, "oxygens_on_one_Si": 12, "O_O_bonds": 0}, "structure_from_the_learned_potentials": {"cell_angstrom": [10.5, 10.5, 29.0], "elements": "O Si O Si O O O O O O Si O Si O O O O Si O Si O O O Si O O Si O O O O Si Si Si O O Si O Si O O O O O O O Si Si Si O Si O Si Si O Si O O O O Si O Si Si O O O O O O Si O O Hf O O Hf Hf Hf Hf O Hf O O Hf O Hf Hf Hf Hf O Hf O O O Hf O O Hf Hf O O O O O O O O O O O Hf Hf O O O O O Hf O Hf Hf O Hf Hf O O O Hf O O O O O O O Hf O O O O O O O Sc O O Sc O O Sc O O O O Sm O O Sc Sc Sc O O Sm", "tags": "01110011101001001010010001100110000011100011000111010000011110111111101121121222211212222111122112211222212212121121222121121112222112111112121111111111111111111111", "positions_angstrom": [[3.092, 1.121, 7.68], [7.7, 5.502, 11.974], [5.342, 6.334, 9.777], [4.988, 9.88, 12.301], [2.183, 6.984, 5.889], [3.866, 6.94, 7.93], [1.627, 2.331, 9.505], [10.39, 7.076, 10.657], [4.367, 8.928, 16.313], [9.058, 6.115, 8.598], [2.161, 9.873, 11.326], [5.565, 9.463, 7.522], [1.804, 0.98, 8.646], [7.957, 4.536, 10.69], [3.583, 2.873, 5.866], [0.832, 9.074, 6.528], [9.608, 2.569, 10.368], [8.568, 6.41, 7.088], [2.103, 10.248, 9.732], [7.041, 9.083, 8.083], [3.903, 4.361, 8.163], [9.152, 5.87, 12.695], [1.005, 6.893, 8.201], [4.42, 4.039, 6.649], [9.868, 6.897, 6.198], [5.037, 8.473, 11.451], [6.069, 2.097, 11.596], [9.535, 0.22, 5.519], [8.294, 2.97, 8.149], [0.774, 0.066, 11.908], [4.745, 3.02, 11.619], [8.001, 0.454, 6.052], [0.483, 0.132, 6.254], [3.167, 1.306, 6.075], [6.786, 10.088, 5.314], [8.024, 4.979, 6.465], [2.507, 7.246, 13.033], [7.196, 6.942, 11.469], [6.019, 4.984, 14.623], [7.524, 7.674, 7.33], [7.779, 2.079, 5.874], [0.487, 0.898, 7.701], [6.878, 8.688, 9.626], [4.884, 3.817, 14.671], [7.997, 10.326, 7.581], [5.934, 3.531, 6.856], [3.774, 6.914, 6.285], [8.182, 3.136, 9.81], [0.588, 3.236, 10.34], [0.432, 4.685, 9.65], [7.532, 3.424, 6.797], [5.331, 6.432, 14.883], [3.947, 5.738, 9.036], [5.308, 9.598, 5.925], [4.627, 8.132, 5.574], [0.841, 7.464, 6.677], [4.285, 0.281, 5.507], [7.048, 2.357, 12.862], [5.81, 0.499, 11.515], [9.865, 8.503, 12.901], [10.409, 9.988, 13.221], [4.343, 5.45, 5.821], [0.017, 6.19, 9.291], [6.049, 7.592, 10.529], [6.9, 2.275, 10.195], [2.168, 8.294, 11.797], [1.23, 3.325, 11.844], [2.979, 5.391, 10.254], [9.917, 3.03, 14.442], [1.712, 0.873, 5.443], [10.18, 7.054, 12.249], [7.037, 4.7, 15.857], [3.739, 3.154, 21.679], [3.913, 6.992, 16.086], [3.421, 5.96, 12.864], [8.939, 8.4, 23.634], [9.438, 7.652, 16.619], [10.236, 3.149, 23.262], [2.325, 8.402, 22.161], [4.988, 3.15, 23.263], [6.46, 10.15, 21.871], [6.479, 1.594, 17.753], [4.931, 1.244, 19.084], [8.988, 6.649, 21.676], [8.492, 10.116, 19.415], [8.939, 1.402, 23.633], [10.236, 6.649, 23.261], [10.237, 10.149, 23.262], [7.573, 1.4, 22.158], [1.429, 5.127, 18.019], [2.458, 8.423, 20.123], [4.005, 3.21, 19.458], [6.756, 1.109, 15.795], [8.988, 10.148, 21.676], [3.69, 8.403, 23.637], [6.648, 4.939, 17.84], [9.934, 1.05, 19.001], [3.69, 4.906, 23.638], [2.324, 4.903, 22.162], [4.13, 6.629, 19.488], [6.768, 4.989, 13.174], [0.88, 4.9, 23.684], [3.69, 1.403, 23.636], [8.94, 4.901, 23.634], [1.211, 6.652, 21.873], [9.283, 0.594, 13.464], [8.99, 3.15, 21.675], [6.133, 8.399, 23.682], [7.627, 1.442, 20.02], [6.461, 3.149, 21.873], [0.167, 3.6, 18.566], [4.987, 10.149, 23.263], [3.448, 3.208, 15.891], [7.778, 8.334, 20.131], [6.132, 1.399, 23.684], [2.659, 1.327, 16.163], [1.211, 3.15, 21.874], [1.211, 10.152, 21.874], [7.574, 4.9, 22.158], [5.274, 4.824, 19.615], [2.323, 1.401, 22.162], [8.924, 6.748, 19.591], [9.66, 8.614, 18.484], [7.573, 8.4, 22.159], [3.823, 10.033, 19.573], [2.646, 4.941, 19.885], [5.161, 3.247, 17.483], [3.739, 10.151, 21.678], [4.987, 6.649, 23.262], [6.46, 6.649, 21.871], [3.74, 6.653, 21.678], [8.07, 4.875, 19.907], [8.058, 8.521, 15.598], [0.882, 8.4, 23.686], [0.796, 8.561, 16.482], [2.562, 1.506, 20.017], [9.048, 2.948, 19.529], [8.081, 6.475, 17.791], [10.474, 5.837, 16.434], [0.882, 1.399, 23.686], [2.532, 5.107, 16.087], [6.132, 4.899, 23.684], [5.147, 6.302, 17.607], [0.332, 6.455, 19.121], [2.384, 9.768, 15.804], [2.702, 6.894, 17.962], [1.027, 10.38, 14.353], [0.818, 1.991, 13.497], [2.382, 10.013, 18.083], [2.146, 3.231, 14.277], [8.102, 1.943, 14.347], [2.753, 7.931, 14.488], [3.425, 10.443, 12.164], [2.667, 3.356, 17.904], [5.506, 9.698, 13.806], [0.634, 4.862, 14.649], [4.954, 8.443, 19.498], [0.972, 6.52, 13.12], [1.274, 8.316, 18.505], [3.264, 4.26, 11.847], [6.314, 9.531, 15.585], [7.186, 10.213, 17.968], [7.793, 3.096, 17.966], [1.404, 1.546, 18.167]]}, "structure_after_r2SCAN": {"cell_angstrom": [10.5, 10.5, 29.0], "elements": "O Si O Si O O O O O O Si O Si O O O O Si O Si O O O Si O O Si O O O O Si Si Si O O Si O Si O O O O O O O Si Si Si O Si O Si Si O Si O O O O Si O Si Si O O O O O O Si O O Hf O O Hf Hf Hf Hf O Hf O O Hf O Hf Hf Hf Hf O Hf O O O Hf O O Hf Hf O O O O O O O O O O O Hf Hf O O O O O Hf O Hf Hf O Hf Hf O O O Hf O O O O O O O Hf O O O O O O O Sc O O Sc O O Sc O O O O Sm O O Sc Sc Sc O O Sm", "tags": "01110011101001001010010001100110000011100011000111010000011110111111101121121222211212222111122112211222212212121121222121121112222112111112121111111111111111111111", "positions_angstrom": [[3.092, 1.121, 7.68], [7.7, 5.437, 11.83], [5.362, 6.287, 9.761], [4.912, 9.808, 12.215], [2.183, 6.984, 5.889], [3.866, 6.94, 7.93], [1.627, 2.313, 9.533], [10.335, 7.097, 10.577], [4.324, 8.747, 16.124], [9.058, 6.115, 8.598], [2.117, 9.758, 11.218], [5.565, 9.463, 7.522], [1.804, 0.98, 8.646], [7.936, 4.477, 10.561], [3.583, 2.873, 5.866], [0.832, 9.074, 6.528], [9.588, 2.503, 10.346], [8.568, 6.41, 7.088], [2.091, 10.212, 9.659], [7.041, 9.083, 8.083], [3.903, 4.361, 8.163], [9.163, 5.738, 12.577], [1.005, 6.893, 8.201], [4.42, 4.039, 6.649], [9.868, 6.897, 6.198], [5.014, 8.362, 11.438], [5.965, 1.975, 11.428], [9.535, 0.22, 5.519], [8.294, 2.97, 8.149], [0.692, -0.127, 11.794], [4.641, 2.89, 11.389], [8.001, 0.454, 6.052], [0.483, 0.132, 6.254], [3.167, 1.306, 6.075], [6.786, 10.088, 5.314], [8.024, 4.979, 6.465], [2.497, 7.167, 12.804], [7.265, 6.915, 11.383], [5.961, 4.884, 14.372], [7.524, 7.674, 7.33], [7.779, 2.079, 5.874], [0.487, 0.898, 7.701], [6.865, 8.686, 9.622], [4.785, 3.766, 14.341], [7.997, 10.326, 7.581], [5.934, 3.531, 6.856], [3.774, 6.914, 6.285], [8.158, 3.051, 9.773], [0.538, 3.226, 10.293], [0.407, 4.662, 9.592], [7.532, 3.424, 6.797], [5.367, 6.367, 14.639], [3.947, 5.738, 9.036], [5.308, 9.598, 5.925], [4.627, 8.132, 5.574], [0.841, 7.464, 6.677], [4.285, 0.281, 5.507], [6.887, 2.248, 12.721], [5.668, 0.39, 11.321], [9.725, 8.392, 12.858], [10.268, 9.883, 13.11], [4.343, 5.45, 5.821], [0.015, 6.176, 9.254], [6.064, 7.556, 10.497], [6.876, 2.172, 10.09], [2.215, 8.157, 11.522], [1.135, 3.37, 11.803], [2.95, 5.402, 10.232], [9.823, 2.842, 14.232], [1.712, 0.873, 5.443], [10.104, 7.003, 12.147], [6.96, 4.505, 15.586], [3.582, 2.999, 21.307], [3.855, 6.826, 15.774], [3.331, 5.814, 12.827], [8.783, 8.246, 23.262], [9.377, 7.509, 16.278], [10.08, 2.994, 22.89], [2.168, 8.247, 21.789], [4.832, 2.995, 22.892], [6.303, 9.995, 21.5], [6.367, 1.464, 17.527], [4.776, 1.102, 18.799], [8.832, 6.494, 21.304], [8.34, 9.945, 19.057], [8.782, 1.248, 23.262], [10.08, 6.494, 22.89], [10.081, 9.994, 22.891], [7.417, 1.245, 21.786], [1.319, 5.0, 17.642], [2.318, 8.292, 19.768], [3.854, 3.068, 19.131], [6.69, 1.009, 15.589], [8.832, 9.994, 21.305], [3.534, 8.248, 23.265], [6.571, 4.798, 17.567], [9.761, 0.91, 18.676], [3.533, 4.751, 23.266], [2.167, 4.748, 21.79], [4.004, 6.465, 19.156], [6.725, 4.877, 12.945], [0.724, 4.745, 23.312], [3.533, 1.248, 23.264], [8.783, 4.746, 23.263], [1.055, 6.497, 21.501], [9.126, 0.473, 13.241], [8.833, 2.995, 21.304], [5.976, 8.244, 23.31], [7.449, 1.289, 19.627], [6.305, 2.994, 21.501], [0.043, 3.482, 18.234], [4.831, 9.994, 22.891], [3.445, 3.05, 15.609], [7.652, 8.168, 19.764], [5.976, 1.244, 23.313], [2.822, 1.128, 15.856], [1.054, 2.995, 21.503], [1.054, 9.997, 21.502], [7.418, 4.745, 21.786], [5.139, 4.657, 19.326], [2.167, 1.246, 21.79], [8.82, 6.601, 19.227], [9.548, 8.498, 18.132], [7.417, 8.245, 21.787], [3.708, 9.863, 19.214], [2.505, 4.786, 19.544], [5.068, 3.106, 17.205], [3.582, 9.996, 21.306], [4.831, 6.494, 22.89], [6.303, 6.494, 21.5], [3.583, 6.498, 21.306], [7.919, 4.741, 19.537], [8.022, 8.435, 15.309], [0.725, 8.245, 23.314], [0.727, 8.377, 16.138], [2.395, 1.349, 19.658], [8.947, 2.798, 19.172], [7.984, 6.337, 17.434], [10.409, 5.67, 16.132], [0.725, 1.244, 23.314], [2.515, 4.992, 15.763], [5.976, 4.744, 23.312], [5.052, 6.126, 17.312], [0.222, 6.334, 18.759], [2.422, 9.631, 15.524], [2.603, 6.744, 17.633], [0.862, 10.334, 14.247], [0.716, 1.815, 13.302], [2.296, 9.833, 17.712], [2.084, 2.987, 14.087], [7.982, 1.832, 14.176], [2.774, 7.932, 14.204], [3.327, 10.33, 12.127], [2.546, 3.225, 17.543], [5.443, 9.701, 13.706], [0.589, 4.707, 14.276], [4.83, 8.274, 19.194], [0.947, 6.533, 12.93], [1.165, 8.166, 18.14], [3.226, 4.148, 11.752], [6.268, 9.405, 15.469], [6.99, 10.016, 17.639], [7.704, 2.959, 17.631], [1.253, 1.378, 17.747]]}, "notes_on_the_results": {"known_limit": "Where our DFT code holds a lanthanide's 4f shell in the core, it uses pslibrary's PAW files with an added f projector. That projector was set by agreement with VASP, so a repeat in VASP isn't wholly independent. "}, "run_times": ["melt and quench of 2 cells with the learned potential PET-MAD, 64 runs (164 atoms): 2,531 to 5,647 s each on 4 vCPUs (AMD EPYC, Intel Xeon).", "r²SCAN relaxation in our DFT code, 128 runs (164 atoms): 131 to 772 s each on 16 vCPUs (AMD EPYC, Intel Xeon).", "HSE06 single point in our DFT code, 4 runs (164 atoms): 539 to 1,003 s each on 16 vCPUs (AMD EPYC, Intel Xeon)."]}